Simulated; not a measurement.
{"property": "migration barrier of a dopant or an impurity", "host": "GaN", "host_structure": "wurtzite", "guest": "O", "defect": "interstitial O", "charge": 0, "unpaired_electrons": 0, "choice_of_charge": "A rough first look in r²SCAN tried the charges +2, 0 and −2, and set aside +2, for which it had no lowest form that held its carriers. This one was taken as the lowest of the rest over part of the gap. It needn't be the stable one at a given Fermi level.", "definition": "The highest point of the lowest path that was found on which the guest can travel without end in at least one direction, counted from the defect's lowest form (a form is a relaxed local minimum), at a fixed charge and spin. As for diffusion in equilibrium, the path needn't pass through that form, though a guest that starts there has to get out of it first. The guest may take a host atom's site while that atom stays beside it (within 3.3 Å for the lowest form, unless the path has a lower one, and about 4.7 Å on the way, or 0.3 Å more in the larger cell). It leaves out the energy to form the defect, and any trapping at others.", "method": "Plane-wave PAW DFT in our DFT code, on the host's r²SCAN lattice, with the supercell fixed and all atoms free. Forms were relaxed from many starts and joined by climbing-image elastic bands, in r²SCAN at 420 eV, in 96 sites with one mean-value k-point. The search then went on from its low forms and hops in 300 sites with one mean-value k-point. In all it took 155 relaxations and 122 bands in r²SCAN. r²SCAN's barrier is from single points on the deciding structures, at 520 eV with 2×2×2 k-points. HSE06's adds to each of those the change from r²SCAN to HSE06 in the 96-site cell, where both relaxed the forms and the bands. HSE06 had no search of its own. The barrier has no spin polarisation. Single points at 420 eV, with the searches' k-points, then tested the lowest form and the highest saddle against r²SCAN's triplet and, if that lay under 2.5 eV above, against a start with opposite spins. Warnings about magnetism can come from those. There is no zero-point, thermal, spin–orbit or added dispersion term.", "known_errors": "Against measured barriers of interstitials, r²SCAN missed 13 in covalent semiconductors, mostly silicon, by 0.11 eV on average (at worst 0.75 too low); 5 of H, Li and He in TiO₂, SnO₂ and In₂O₃ by 0.42 eV on average (at worst 1.15 too low); and 10 loosely measured ones, most in nitrides, by 0.43 eV on average (at worst 1.15 too low). HSE06 did about as well. None was of a halogen or in HfO₂, ZrO₂ or Al₂O₃, and a measured barrier can include trapping or be along a harder direction. The search can miss a lower form or path. A second one, with other random starts and twice the effort, moved 3 of 97 barriers by over 0.1 eV. VASP, on the same structures, came within 0.02 eV of 18 r²SCAN barriers of closed-shell defects in hosts with a gap, on average, and 0.11 at worst.", "migration_barrier_eV": {"r2SCAN": 1.8, "HSE06": 2.19}, "r2SCAN_barrier_is_for_travel": "within the (0 0 1) plane", "directions": {"about": "These are r²SCAN's as relaxed, and those by extent count from form A. Directions and planes are in the conventional cell, and stand for their equivalents, which together may span more dimensions than one path does. All but the lowest had a lighter search, and so are upper bounds.", "r2SCAN_barriers_by_extent_of_travel_eV": {"within the (0 0 1) plane": 1.77, "in all three dimensions": 1.83}}, "path": {"about": "Structures and energies here are r²SCAN's as relaxed, before the final single points, and energies count from form A. A letter stands for all of a form's copies by symmetry, and a hop may be taken either way. Up to five of the lowest forms are listed, with those on the path. Other atoms than those named may lie well off their sites.", "forms": {"A": {"r2SCAN_energy_eV": 0.0, "is": "O 0.9 Å from a site of N. Nearest to the guest are 1 N at 1.46 Å and 2 Ga at 1.81 to 1.95 Å."}, "B": {"r2SCAN_energy_eV": 0.07, "is": "O between the sites. Nearest to the guest are 1 N at 1.46 Å and 1 Ga at 1.80 Å."}, "C": {"r2SCAN_energy_eV": 0.08, "is": "O 1.0 Å from a site of N. Nearest to the guest are 1 N at 1.48 Å, 1 Ga at 1.80 Å and 1 Ga at 2.08 Å."}, "D": {"r2SCAN_energy_eV": 0.13, "is": "O 0.8 Å from a site of N. Nearest to the guest are 1 N at 1.45 Å and 2 Ga at 1.84 to 1.88 Å."}, "E": {"r2SCAN_energy_eV": 0.5, "is": "O on a site of N, with a displaced N atom 2.6 Å from it. Nearest to the guest are 4 Ga at 1.92 to 2.13 Å."}}, "hops": [{"hop": 1, "between": ["A", "B"], "largest_moves": "O by 1.6 Å", "r2SCAN_energies_along_it_eV": [-0.01, 0.14, 0.12, 0.08, 0.09, 0.06]}, {"hop": 2, "between": ["B", "C"], "largest_moves": "O by 0.9 Å", "r2SCAN_energies_along_it_eV": [0.06, 0.07, 0.09, 0.08, 0.07]}, {"hop": 3, "between": ["C", "C"], "largest_moves": "O by 1.8 Å", "r2SCAN_energies_along_it_eV": [0.08, 0.06, 1.77, 0.11, 0.07], "is_the_highest": true}], "a_sequence_of_hops_that_repeats": [1, 2, 3, 2, 1], "at_the_highest_saddle": "Nearest to the guest are 1 Ga at 1.75 Å and 2 N at 1.93 Å."}, "r2SCAN_as_relaxed_by_sites_in_the_supercell_eV": {"96": 1.78, "300": 1.77, "96, for the larger cell's form and saddle": 1.84}, "structures": {"about": "The cells are the host's r²SCAN ones. The atoms are those within 4.5 Å of the guest, in Å from it, as r²SCAN relaxed them. The saddle needn't lie beside the lowest form.", "space_group": "P6_3mc (186)", "conventional_cell_ang": [[3.183, 0.0, 0.0], [-1.591, 2.757, 0.0], [0.0, 0.0, 5.183]], "supercell_ang": [[0.0, 0.0, 15.55], [15.915, 0.0, 0.0], [-7.957, 13.783, 0.0]], "lowest_form": ["O 0.00 0.00 0.00", "N -0.67 0.37 1.24", "Ga -0.53 0.28 -1.71", "Ga 1.14 -0.68 1.42", "N 1.12 -0.67 -2.07", "Ga -0.59 2.25 1.44", "Ga -2.26 -0.65 1.44", "N 2.67 0.29 0.71", "N 1.06 -2.48 0.71", "Ga 2.61 0.28 -1.26", "Ga 1.04 -2.44 -1.26", "N -0.57 2.17 -1.96", "N -2.19 -0.63 -1.96", "N 1.02 3.05 0.71", "N -2.15 -2.44 0.71", "Ga 1.02 3.04 -1.25", "Ga -2.14 -2.44 -1.25", "N 1.08 -0.64 3.36", "Ga 2.62 2.12 1.35", "Ga -0.55 -3.36 1.35", "N -2.17 3.08 0.70", "N -3.77 0.30 0.70", "N 2.62 2.13 -1.89", "N -0.55 -3.36 -1.89", "Ga -2.15 3.06 -1.26", "Ga -0.55 0.30 3.91", "Ga -3.74 0.30 -1.26", "N -0.57 2.18 3.38", "N -2.19 -0.63 3.38", "Ga 1.09 -0.65 -3.97", "Ga 4.25 -0.62 1.35"], "highest_saddle": ["O 0.00 0.00 0.00", "Ga -1.28 -0.74 0.94", "N 0.84 -1.74 0.02", "N -1.08 1.60 0.02", "Ga 2.20 -0.58 0.73", "Ga 0.60 2.20 0.73", "Ga 0.58 -1.53 -1.87", "Ga -1.04 1.27 -1.87", "N 2.22 1.28 0.12", "N -1.04 -0.60 -2.49", "N -1.08 -0.62 2.79", "Ga 2.16 1.25 -1.83", "N -2.71 -1.56 0.10", "N 2.16 -0.58 -2.49", "N 0.57 2.17 -2.49", "N 2.14 -0.60 2.69", "N 0.55 2.15 2.69", "Ga -2.62 -1.51 -1.86", "Ga 0.57 -3.44 0.78", "Ga -2.70 2.22 0.78", "Ga 0.57 -1.53 3.34", "Ga -1.04 1.26 3.34", "N 3.80 -1.51 0.11", "N 0.59 4.05 0.11", "Ga 2.15 1.24 3.33", "N 0.55 -3.38 -2.51", "N -2.65 2.17 -2.51", "N 0.55 -3.37 2.72", "N -2.65 2.16 2.72", "Ga -2.66 -3.41 0.76", "Ga -4.28 -0.59 0.76", "N -1.05 -4.29 0.12", "N -4.24 1.24 0.12", "Ga 3.78 2.18 0.75", "Ga 3.74 -1.51 -1.84", "Ga 0.56 4.00 -1.84"]}, "warnings_in_any_run_including_those_set_aside": {"cutoff_below_recommended": "The cutoff of 420 eV is below the recommended 500 eV.", "lost_moment": "An atom or the cell lost its initial magnetic moment.", "changed_spin": "The magnetic moment of an atom or the cell changed by 0.1 Bohr magnetons between two SCF runs.", "neb_end_point": "The first end point is at least 0.033 eV higher than another geometry on the same side of the energy maximum, so the barrier from this end point is underestimated."}, "run_times": ["a first look at one charge, with several r²SCAN relaxations side by side, in our DFT code (97 atoms): 372 s on 16 vCPUs (AMD EPYC).", "a stretch of the search, which is many r²SCAN relaxations and elastic bands, in our DFT code, 5 runs (97 to 301 atoms): 3,955 to 7,086 s each on 16 vCPUs (AMD EPYC).", "r²SCAN single point, in our DFT code (97 atoms): 29 s on 16 vCPUs (AMD EPYC).", "r²SCAN single point, at the higher cutoff and on the finer mesh, in our DFT code, 5 runs (301 atoms): 449 to 712 s each on 16 vCPUs (AMD EPYC).", "relaxations in r²SCAN and then in HSE06, in our DFT code, 3 runs (97 atoms): 77 to 108 s each on 16 vCPUs (AMD EPYC).", "elastic bands in r²SCAN and then in HSE06, with their ends' relaxations, in our DFT code, 2 runs (97 atoms): 458 to 631 s each on 16 vCPUs (AMD EPYC).", "HSE06 single point, in our DFT code (97 atoms): 72 s on 16 vCPUs (AMD EPYC).", "r²SCAN single points that test a closed shell against spin-polarised states, in our DFT code (301 atoms): 714 s on 16 vCPUs (AMD EPYC).", "r²SCAN and HSE06 single points that test a closed shell against spin-polarised states, in our DFT code, 2 runs (97 atoms): 239 to 313 s each on 16 vCPUs (AMD EPYC)."]}